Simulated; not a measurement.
{"formula": "C5H6F6O2", "space_group": "P1", "property": "band gap", "method": {"name": "HSE06, without phonons or spin–orbit coupling, but for the values that name the coupling", "program": "dft", "known_error": "In our tests on crystals of molecules or rare-gas atoms, HSE06's gap was 2 to 4.6 eV narrower than our G₀W₀'s and 3.8 narrower than one measured band gap, though 0.3 above one edge of absorption."}, "notes": ["Coordinates of k are in the reciprocal axes of the conventional cell."], "values": {"band_gap_eV": 7.71, "gap_type": "indirect", "valence_top_at": "zone-boundary point k = (0, 0.5, 0)", "conduction_bottom_at": "Γ", "least_direct_gap_eV": 7.76, "least_direct_gap_at": "Γ", "band_gap_with_spin_orbit_eV": 7.71}, "structure": {"cell": {"a": 4.724, "b": 5.581, "c": 13.094, "alpha": 84.44, "beta": 88.03, "gamma": 87.24}, "sites": [["C", "1a", 0, 0, 0], ["C", "1a", 0.052, 0.9573, 0.1163], ["C", "1a", 0.2053, 0.7174, 0.1474], ["C", "1a", 0.2722, 0.7271, 0.6497], ["C", "1a", 0.4075, 0.9656, 0.6179], ["C", "1a", 0.4795, 0.0036, 0.5016], ["C", "1a", 0.568, 0.2564, 0.4573], ["C", "1a", 0.6892, 0.2613, 0.348], ["C", "1a", 0.7849, 0.2691, 0.8503], ["C", "1a", 0.9029, 0.2576, 0.9574], ["H", "1a", 0.0664, 0.6246, 0.2867], ["H", "1a", 0.0814, 0.5742, 0.123], ["H", "1a", 0.075, 0.721, 0.6095], ["H", "1a", 0.3869, 0.6399, 0.79], ["H", "1a", 0.4131, 0.712, 0.1088], ["H", "1a", 0.4181, 0.5824, 0.6273], ["H", "1a", 0.5373, 0.1813, 0.3015], ["H", "1a", 0.5614, 0.5845, 0.2924], ["H", "1a", 0.5913, 0.1701, 0.8541], ["H", "1a", 0.8869, 0.1528, 0.3478], ["H", "1a", 0.8981, 0.591, 0.795], ["H", "1a", 0.941, 0.1813, 0.8007], ["O", "1a", 0.2134, 0.7065, 0.7564], ["O", "1a", 0.2398, 0.6932, 0.2546], ["O", "1a", 0.7441, 0.4991, 0.3096], ["O", "1a", 0.7198, 0.5098, 0.8133], ["F", "1a", 0.1321, 0.3985, 0.9548], ["F", "1a", 0.1985, 0.143, 0.1448], ["F", "1a", 0.2362, 0.154, 0.6446], ["F", "1a", 0.2433, 0.9393, 0.9488], ["F", "1a", 0.2498, 0.9497, 0.4504], ["F", "1a", 0.3341, 0.4096, 0.4586], ["F", "1a", 0.6525, 0.974, 0.6695], ["F", "1a", 0.6932, 0.8425, 0.4812], ["F", "1a", 0.7086, 0.3464, 0.0246], ["F", "1a", 0.7572, 0.335, 0.5211], ["F", "1a", 0.801, 0.8469, 0.9785], ["F", "1a", 0.7949, 0.9657, 0.1669]], "relaxed_in": "r²SCAN+rVV10", "starting_structure": "a measured one from the Crystallography Open Database"}, "ground_state": {"method": "r²SCAN+rVV10", "program": "dft", "energy_above_hull_meV_per_atom": 245, "band_gap_eV": 6.34, "magnetic_order": "none"}, "notes_on_the_results": {"notes": ["Spin–orbit coupling doesn't change the gap in r²SCAN on this structure, and so is taken not to change HSE06's.", "The remaining notes are on the crystal's structure and ground state.", "Its volume ends 7% smaller than in the measured structure from which it began. The calculation leaves out thermal and zero-point expansion."]}, "run_times": {"this_property": ["HSE06 single point (38 atoms, 16 k-points): 89 s on 16 vCPUs (Intel Xeon).", "r²SCAN single point, 2 runs (38 atoms): 8 s (32 k-points) and 25 s (120 k-points) on 16 vCPUs (Intel Xeon).", "r²SCAN single point with band energies, 2 runs (38 atoms, 32 k-points): 17 s (bands at 14 k-points) and 33 s (bands at 103 k-points) on 16 vCPUs.", "r²SCAN+SOC single point with band energies (38 atoms, 32 k-points, with a search for the band edges): 14 min on 16 vCPUs (Intel Xeon).", "Together these used 4.4 vCPU-hours.", "Of these, the runs added for a study of the band edges with spin–orbit coupling used 4.1 vCPU-hours."]}}